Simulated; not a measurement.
{"formula": "Ba2ZnO3", "space_group": "C2/c", "property": "lattice thermal conductivity", "of": {"temperature_K": 300}, "method": {"name": "the phonons' Boltzmann equation with three-phonon, four-phonon and isotope scattering, and wave-like tunnelling between branches, on forces from r²SCAN", "program": "The DFT code, phono3py 4.13 and FourPhonon 1.3, with our own scripts for the force constants", "known_error": "In our test of r²SCAN near 300 K on 7 crystals with such strongly damped phonons, it was typically a factor of 1.4 from the measured value, and mostly too low."}, "notes": ["The conductivity is a mean over directions, for the perfect lattice as it is at 0 K, whether or not that survives to this temperature.", "The force constants were fitted to the forces in 70 randomly displaced supercells, with Born charges found by perturbation theory with r²SCAN.", "The strongest bonds set the cubic forces' share, which says little of a loosely held atom.", "The carriers' medians are weighted by the heat that each mode carries, and that of the free path needn't be the product of the other two. These medians follow whichever modes still carry the heat, so more scattering can raise them.", "Branches are counted from the lowest at each wavevector.", "The phonons' mesh has 270 wavevectors, and a listed mode's share of the heat is that of all its equivalent wavevectors together. The modes nearest Γ also stand for the longer waves that the mesh misses, so their shares, and those of the lowest frequencies, depend on the mesh.", "Tunnelling between branches is in the conductivity, and is left out of the shares of the heat and of the medians. Tunnelling isn't calculated again for any figure in grains, with one isotope or without four-phonon scattering.", "The grains' walls are taken to scatter every phonon.", "Wavevectors q are in the reciprocal axes of the conventional cell.", "The remaining notes are on the crystal's structure and ground state.", "The gap in r²SCAN is typically 20 to 30% too narrow, by our tests."], "caution": "Some of these results are doubtful; see the notes after them.", "values": {"conductivity_W_per_m_K": 1.9, "conductivity_by_axis_W_per_m_K": {"a": 1.8, "b": 1.9, "c": 2.2}, "isotopically_pure_conductivity_W_per_m_K": 1.9, "conductivity_in_100_nm_grains_W_per_m_K": 1.5, "lattice_thermal_diffusivity_mm2_per_s": 0.92, "isochoric_heat_capacity_MJ_per_m3_K": 2.11, "heat_carriers": {"median_free_path_nm": 30, "median_speed_km_per_s": 2.4, "median_lifetime_ps": 9.4, "percent_of_heat_capacity_that_carries_half_the_heat": 0.48}, "frequency_below_which_heat_is_carried_cm-1": {"50%": 38, "90%": 124}, "percent_of_heat_by_frequency_cm-1": {"0 to 25": 18, "25 to 50": 44, "50 to 75": 20, "75 to 100": 5, "100 to 125": 4, "125 to 150": 2, "150 to 175": 1, "175 to 200": 1, "200 to 225": 1, "225 to 250": 1, "over 250": 5}, "percent_of_heat_by_branch": {"1": 20, "2": 25, "3": 16, "4": 5, "5": 13, "6": 1, "7 to 72": 20}, "modes_that_carry_the_most_heat": [{"branch": 3, "at": "q = (0, 1/5, 0)", "equivalent_wavevectors": 2, "frequency_cm-1": 29, "speed_km_per_s": 4.8, "lifetime_ps": 31, "percent_of_heat": 4.8}, {"branch": 3, "at": "q = (1/9, 0, 0)", "equivalent_wavevectors": 2, "frequency_cm-1": 26, "speed_km_per_s": 4.1, "lifetime_ps": 32, "percent_of_heat": 4.0}, {"branch": 2, "at": "q = (1/9, 0, 0)", "equivalent_wavevectors": 2, "frequency_cm-1": 17, "speed_km_per_s": 2.8, "lifetime_ps": 53, "percent_of_heat": 3.1}, {"branch": 3, "at": "q = (1/9, 1/5, 0)", "equivalent_wavevectors": 4, "frequency_cm-1": 36, "speed_km_per_s": 4.0, "lifetime_ps": 14, "percent_of_heat": 3.0}, {"branch": 5, "at": "q = (0, 1/5, 1/3)", "equivalent_wavevectors": 4, "frequency_cm-1": 51, "speed_km_per_s": 4.6, "lifetime_ps": 8.0, "percent_of_heat": 2.9}, {"branch": 1, "at": "q = (1/9, 1/5, 0)", "equivalent_wavevectors": 4, "frequency_cm-1": 21, "speed_km_per_s": 2.4, "lifetime_ps": 32, "percent_of_heat": 2.4}, {"branch": 2, "at": "q = (0, 1/5, 1/3)", "equivalent_wavevectors": 4, "frequency_cm-1": 28, "speed_km_per_s": 2.6, "lifetime_ps": 20, "percent_of_heat": 2.3}, {"branch": 2, "at": "q = (1/9, 1/5, 0)", "equivalent_wavevectors": 4, "frequency_cm-1": 23, "speed_km_per_s": 2.6, "lifetime_ps": 24, "percent_of_heat": 2.1}], "heat_capacity_weighted_anharmonic_linewidth_percent_of_frequency": 4.1, "cubic_forces_at_classical_thermal_displacements_percent_of_harmonic": 22, "four_phonon_percent_of_heat_carrying_phonons_scattering": 9, "tunnelling_percent_of_conductivity": 21}, "structure": {"cell": {"a": 5.849, "b": 11.374, "c": 12.585, "beta": 93.29}, "sites": [["Ba", "8f", 0.2336, 0.2051, 0.3474], ["Ba", "8f", 0.2409, 0.1037, 0.925], ["Zn", "8f", 0.2294, 0.4983, 0.8362], ["O", "4e", 0, 0.003, 0.25], ["O", "4e", 0, 0.4063, 0.25], ["O", "8f", 0.1818, 0.3297, 0.8669], ["O", "8f", 0.2271, 0.0985, 0.5352]], "relaxed_in": "r²SCAN", "starting_structure": "a measured one from the Crystallography Open Database"}, "ground_state": {"method": "r²SCAN", "program": "dft", "energy_above_hull_meV_per_atom": 0, "magnetic_order": "none"}, "notes_on_the_results": {"notes": ["The conductivity would be 8% higher without four-phonon scattering, and unchanged in the relaxation-time approximation.", "Our own correction for the longest sound waves, which phono3py's mesh samples poorly, gives 14% of the conductivity.", "At 300 K its phonons are strongly damped. Heat then also shifts their frequencies, which is left out, and can change the value by a third or more.", "A separate calculation of its harmonic spectrum, by frozen waves, found no imaginary mode at its own wavevectors."]}, "run_times": {"this_property": ["Drawing of randomly displaced supercells: 2 s on 4 vCPUs (AMD EPYC).", "r²SCAN single point, 72 runs: from 7 s (72 atoms, 3 k-points) to 40 s (120 atoms, 6 k-points) on 16 vCPUs (AMD EPYC), summing to 17 min.", "r²SCAN single point, 2 runs (72 atoms, 2 k-points): 16 s each on 4 vCPUs (AMD EPYC).", "r²SCAN DFPT permittivity and Born charges with their ground state (24 atoms, 24 k-points, 24-point k-mesh for the density and further k-points of its own for the field's response): 25 s on 16 vCPUs (AMD EPYC).", "phono3py and FourPhonon, phonon Boltzmann transport with three-phonon scattering and randomly sampled four-phonon processes, after a fit of force constants to given forces (24 atoms, 270 three-phonon q-points): 8.8 min on 16 vCPUs (AMD EPYC).", "Together these used 6.9 vCPU-hours."]}}